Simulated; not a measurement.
{"formula": "SrEuH2I2", "space_group": "P4mm", "property": "Bader charges", "method": {"name": "r²SCAN+rVV10, with Bader's analysis of the density", "program": "our DFT code", "known_error": "In our tests on over 100 crystals, our DFT code's and VASP's mean charges of an element differed by 0.01 e in the median, and by about 0.3 e at most, in perchlorates, where our DFT code's match a calculation with all the electrons."}, "notes": ["A Bader charge is not an oxidation state: in a salt it's usually smaller, and in an alloy it also counts how the atoms share the space.", "Our own script averages the atoms' charges, and gives any maximum of the density on a bond between two like atoms of a non-metal or metalloid to those atoms.", "The values leave out spin–orbit coupling.", "The remaining notes are on the crystal's structure and ground state.", "r²SCAN can make the volume of a compound of divalent Eu 5% too small.", "r²SCAN puts europium's filled 4f states too high, so the real gap may be much wider than r²SCAN's.", "With spin–orbit coupling a gap in r²SCAN+rVV10 is usually too narrow, so it needn't be nearer the real one than the gap without.", "r²SCAN+rVV10 can choose the wrong magnetic order, or give one to a crystal that really has none."], "caution": "The crystal's structure or ground state is in some doubt; see the notes after the results.", "structure": {"cell": {"a": 4.253, "c": 8.378}, "sites": [["Sr", "1a", 0, 0, 0], ["Eu", "1b", 0.5, 0.5, 0.3061], ["H", "2c", 0.5, 0, 0.1563], ["I", "1a", 0, 0, 0.4805], ["I", "1b", 0.5, 0.5, 0.8199]], "relaxed_in": "r²SCAN+rVV10", "starting_structure": "a calculated one from the Open Quantum Materials Database"}, "values": {"mean_charges_e": {"Sr": 1.51, "Eu": 1.45, "H": -0.73, "I": -0.75}, "mean_basin_volumes_Å3": {"Sr": 19.1, "Eu": 21.0, "H": 11.1, "I": 44.7}}, "ground_state": {"method": "r²SCAN+rVV10", "program": "our DFT code", "energy_above_hull_meV_per_atom": 3, "magnetic_order": "ferromagnetic", "kind_of_order_is_decided_in_this_method": false}, "notes_on_the_results": {"notes": ["The remaining notes are on the crystal's structure and ground state.", "The magnetic order is undecided, since the lowest states are too close to rank with confidence.", "The gap depends on the order: in r²SCAN+rVV10 and on the same k-points, another state, with opposed spins and no net moment, has a gap that is 0.21 eV wider."]}, "run_times": {"this_property": ["Our DFT code, r²SCAN+rVV10 single point with Bader charges (6 atoms, 288 k-points, spin-polarised): 50 s on 4 vCPUs (Intel Xeon)."]}}